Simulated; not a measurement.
{"formula": "NaCuPuS3", "space_group": "Cmcm", "property": "Bader charges", "method": {"name": "r²SCAN, with Bader's analysis of the density", "program": "our DFT code", "known_error": "In our tests on over 100 crystals, our DFT code's and VASP's mean charges of an element differed by 0.01 e in the median, and by about 0.3 e at most, in perchlorates, where our DFT code's match a calculation with all the electrons."}, "notes": ["A Bader charge is not an oxidation state: in a salt it's usually smaller, and in an alloy it also counts how the atoms share the space.", "Our own script averages the atoms' charges, and gives any maximum of the density on a bond between two like atoms of a non-metal or metalloid to those atoms.", "The values leave out spin–orbit coupling.", "The remaining notes are on the crystal's structure and ground state.", "A partly filled 5f shell has several states in r²SCAN, and a calculation can end in one that is up to 0.1 eV per atom above the lowest, with another gap and another ranking of the magnetic orders.", "r²SCAN puts the filled 5f levels of plutonium too high and the empty ones too low, so the real gap may be much wider than r²SCAN's.", "r²SCAN can choose the wrong magnetic order, or give one to a crystal that really has none."], "caution": "The crystal's structure or ground state is in some doubt; see the notes after the results.", "values": {"mean_charges_e": {"Na": 0.89, "Cu": 0.46, "Pu": 1.9, "S": -1.08}, "mean_basin_volumes_Å3": {"Na": 10.2, "Cu": 13.1, "Pu": 18.5, "S": 29.1}}, "structure": {"cell": {"a": 3.936, "b": 12.702, "c": 10.323}, "sites": [["Na", "4c", 0, 0.2509, 0.25], ["Cu", "4c", 0, 0.5289, 0.25], ["Pu", "4a", 0, 0, 0], ["S", "4c", 0, 0.9253, 0.25], ["S", "8f", 0, 0.3676, 0.5704]], "relaxed_in": "r²SCAN", "starting_structure": "a calculated one from the Alexandria database"}, "ground_state": {"method": "r²SCAN", "program": "our DFT code", "energy_above_hull_meV_per_atom": 0, "magnetic_order": "ferromagnetic", "kind_of_order_is_decided_in_this_method": false}, "notes_on_the_results": {"notes": ["The remaining notes are on the crystal's structure and ground state.", "The ground state's moments on plutonium are the spins alone, without the orbital moments that spin–orbit coupling brings. The real moments on plutonium, and their order, may be quite different, or they may vanish.", "The magnetic order is undecided, since the lowest states are too close to rank with confidence."]}, "run_times": {"this_property": ["Our DFT code, r²SCAN single point with Bader charges (12 atoms, 180 k-points, spin-polarised): 40 s on 16 vCPUs (Intel Xeon)."]}}